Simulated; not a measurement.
{"property": "XPS core-level shifts at a defect", "host": "anatase TiO₂", "formula": "TiO2", "space_group": "I4_1/amd", "defect": "Mg on a site of Ti next to Y on a site of Ti", "symbol": "Mg_Ti–Y_Ti(-1)", "charge": -1, "series": ["Core-level shifts of Mg in anatase TiO₂", "Core-level shifts of Y in anatase TiO₂", "Core-level shifts of the host's atoms around a guest on a site of Ti next to Y on a site of Ti in anatase TiO₂"], "method": "Every value is calculated by DFT, and not measured, in the plane-wave PAW program VASP 6.6.1. The cell has 162 sites, on a lattice from r²SCAN in our DFT code, with one mean-value k-point, a cutoff of 410 eV and the PAW files Mg_GW, O, Ti_sv and Y_sv. The start is the lowest state of this charge in an earlier search of many sites, shapes and spins, in r²SCAN and HSE06. Its relaxation is in the meta-GGA r²SCAN, as a closed shell. That state's bonds, charges and core levels are used to choose at most three atoms, within 5.5 Å of the defect. On that structure, r²SCAN, the screened hybrid HSE06 and the GGA PBEsol give each one's binding energy as the difference of two total energies (ΔSCF), without and with a whole core hole. Its electron leaves the cell, the valence electrons relax, and the atoms and the other core electrons are held. The hole has no spin, and there is no spin–orbit coupling. Such an energy holds a constant of the PAW file, so only its shift is given, from a reference in the same supercell. Our own code aligns each cell with the perfect one by its far atoms' core levels, and takes out the potential of a charged defect's images, as Kumagai and Oba's point charges (Phys. Rev. B 89, 195205) in the crystal's calculated static permittivity. Bader charges are from critic2, with the smooth valence density summed in the whole density's basins, so they can differ from all-electron ones. The warm-ups start from neutral atoms' density, which in a charged cell draws a harmless warning from VASP's mixer (BRMIX).", "definitions": "A positive shift is to a higher binding energy. It's that between two peaks of one sample, with one Fermi level, in the limit of few defects. A defect that moves the Fermi level also moves all the peaks together, which isn't counted. A charged defect's own potential is counted, with no screening by free carriers or by a nearby defect of the other sign. The initial-state part is from the Kohn–Sham core level in the ground state, and the screening part is the rest, which is negative where the electrons screen the hole better than at the reference. The final state is the one that an SCF with a closed shell reached, and there are no satellites, widths or intensities. Few atoms lie beside a dilute defect, so a shift doesn't show that its peak could be seen. A small v is a vacancy.", "lab_check": "This method missed its lab check, whose mark was a mean miss of 25%. On 36 shifts of a host's atom with one or two known bonds changed, r²SCAN's mean miss was 0.63 eV, or 56% of the measured shifts' mean size (59% in HSE06 and 52% in PBEsol). Of the 34 that were measured at 0.3 eV or more, it gave 33 the right sign and 1 almost no shift, but it gave the smaller shift of Si–H in silicon the wrong sign. All are lines of O, C, Si, Ge or As, so no metal's line was checked, and none was measured at a lone defect in a bulk crystal. They are of the same bond at a surface, at an interface or in a film, where its strain, screening and charge differ. Our shift was too large in 13 of the 14 where our defect was charged (mostly O–H), and too small in 15 of the 22 where it was neutral. On 6 shifts between two forms of a guest, mostly in heavily doped or implanted samples, r²SCAN's mean miss was 2.55 eV (89%), with every sign right. Most of that miss is from two shifts in SiO₂ between forms of opposite charge, which it made about 2.5 times too large.", "known_error": "In our tests in r²SCAN, a cell about twice as large moved 35 shifts at 16 charged defects by a mean 0.02 eV (1.5% of their mean size) and at most 0.08, and 12 shifts at 6 neutral ones by a mean 0.04 eV (6%) and at most 0.15, at a deep defect in silicon. A cutoff of 600 eV with harder PAW files for the light elements moved 20 shifts by a mean 0.01 eV (0.7%). Like atoms' core levels in the perfect cells differ by up to 0.04 eV, and mostly by under 0.01, so a shift of under 0.1 eV means little. Searching 61 defects again, with three times the random moves, found a lower state at 7 of their 183 stable charges (4%).", "notes": ["In our test on one pair of gas molecules, the frozen core of this PAW file for Mg made the Mg 2p shift 13% larger than all-electron ΔSCF's in PySCF."], "lines": [{"line": "Mg 2p", "atom": "Mg1", "which": "the defect's own Mg", "neighbours_in_r²SCAN": "6 O at 1.91 to 2.10 Å", "Bader_charge_in_r²SCAN_e": 1.67, "against": "the line of Mg_Ti(-2) in the same crystal", "shift_eV": {"r²SCAN": 0.18, "HSE06": 0.2, "PBEsol": 0.17}, "agreement_between_methods": "The three methods agree on the sign. They span 0.03 eV, or 16% of their mean size.", "parts_in_r²SCAN_eV": {"initial_state": 0.18, "screening": 0.0}, "alignment_and_images_included_in_r²SCAN_eV": 0.07, "reference_sites_in_r²SCAN": [{"neighbours": "6 O at 2.00 to 2.10 Å", "Bader_charge_e": 1.68}]}, {"line": "Y 3d", "atom": "Y2", "which": "the defect's own Y", "neighbours_in_r²SCAN": "6 O at 2.12 to 2.27 Å", "Bader_charge_in_r²SCAN_e": 2.22, "against": "the line of Y_Ti(-1) in the same crystal", "shift_eV": {"r²SCAN": 0.78, "HSE06": 0.82, "PBEsol": 0.71}, "agreement_between_methods": "The three methods agree on the sign. They span 0.11 eV, or 14% of their mean size.", "parts_in_r²SCAN_eV": {"initial_state": 0.82, "screening": -0.04}, "alignment_and_images_included_in_r²SCAN_eV": -0.04, "reference_sites_in_r²SCAN": [{"neighbours": "6 O at 2.12 to 2.24 Å", "Bader_charge_e": 2.21}]}, {"line": "O 1s", "atom": "O6", "which": "the O whose bonds the defect changes most, or one of several such, which is on or near a site of its own, 2.0 Å from the nearest part of the defect", "neighbours_in_r²SCAN": "1 O at 1.49 Å, 1 Mg at 1.98 Å, 1 Ti at 2.02 Å and 1 Y at 2.25 Å", "Bader_charge_in_r²SCAN_e": -0.77, "against": "the line of O in the perfect crystal", "shift_eV": {"r²SCAN": 2.4, "HSE06": 2.47, "PBEsol": 2.32}, "agreement_between_methods": "The three methods agree on the sign. They span 0.15 eV, or 6% of their mean size.", "parts_in_r²SCAN_eV": {"initial_state": 1.82, "screening": 0.58}, "alignment_and_images_included_in_r²SCAN_eV": -0.1, "reference_sites_in_r²SCAN": [{"neighbours": "3 Ti at 1.93 to 1.99 Å", "Bader_charge_e": -1.16}]}], "structure_in_r²SCAN": {"shape": "One Mg lies on a 6-fold site of Ti, with 6 O at 1.91 to 2.10 Å. One Y lies on a 6-fold site of Ti, with 6 O at 2.12 to 2.27 Å. Those two atoms are 3.83 Å apart. Of the host's other atoms, these have drawn together: O–O from 2.46 to 1.49 Å.", "largest_force_eV_per_Å": 0.02, "nearest_and_most_shifted_atoms": {"columns": "atom, x, y and z (Å from the defect's middle), Bader charge (e), and initial-state shift (eV; Mg 2p, O 1s, Ti 2p and Y 3d) from its own site in the perfect crystal, or for one of the defect's own atoms from its reference", "rows": ["Mg1 -0.001 -1.909 0.140 +1.67 +0.18", "Y2 0.001 1.909 -0.140 +2.22 +0.82", "O3 0.004 -3.695 -0.541 -1.20 -0.20", "O4 1.936 -1.704 0.440 -1.19 -0.44", "O5 -1.936 -1.697 0.450 -1.19 -0.42", "O6 0.004 -0.214 -0.893 -0.77 +1.82", "O7 0.005 -1.657 2.123 -1.22 -0.49", "O8 -0.011 -1.330 -1.882 -0.66 +1.73", "O9 2.021 2.024 0.486 -1.21 -0.29", "O10 -2.021 2.030 0.486 -1.20 -0.27", "O11 0.018 4.040 -0.558 -1.19 -0.22", "O12 0.009 2.133 -2.325 -1.20 -0.23", "O13 0.001 2.052 2.130 -1.20 -0.33", "Ti14 1.870 -1.670 2.366 +2.32 -0.27", "Ti15 -1.868 -1.663 2.374 +2.32 -0.29", "Ti16 0.000 0.369 -2.828 +2.25 -0.71", "O17 0.007 -5.535 -2.136 -1.13 +0.30"]}, "references": {"Mg_Ti(-2)": "One Mg lies on a 6-fold site of Ti, with 6 O at 2.00 to 2.10 Å.", "Y_Ti(-1)": "One Y lies on a 6-fold site of Ti, with 6 O at 2.12 to 2.24 Å."}, "primitive_cell_Å": ["-3.7775 0.0000 0.0000", "0.0000 -3.7775 0.0000", "1.8888 1.8888 4.7904"], "supercell_matrix": [[2, -1, 2], [1, -2, -2], [4, 1, 1]], "nearest_image_Å": 12.8}, "run_times": ["r²SCAN relaxation in VASP, with core levels and a triplet's single point, 3 runs (162 atoms): 797 to 3,041 s each on 16 vCPUs (AMD EPYC, Intel Xeon).", "r²SCAN relaxation of the perfect cell in VASP, with core levels and Bader charges (162 atoms): 393 s on 16 vCPUs (AMD EPYC).", "r²SCAN single point in VASP, and its Bader charges in critic2, 4 runs (162 atoms): 346 to 432 s each on 16 vCPUs (AMD EPYC, Intel Xeon).", "r²SCAN single points without a core hole and with each, in VASP, from a semilocal warm-up, 4 runs (162 atoms): 614 to 4,038 s each on 16 vCPUs (AMD EPYC, Intel Xeon).", "HSE06 single point without a core hole, in VASP, from a semilocal warm-up, 4 runs (162 atoms): 1,443 to 3,287 s each on 16 vCPUs (AMD EPYC, Intel Xeon).", "HSE06 single point with a core hole, in VASP, from a semilocal warm-up, 6 runs (162 atoms): 1,610 to 2,938 s each on 16 vCPUs (AMD EPYC, Intel Xeon).", "PBEsol single points without a core hole and with each, in VASP, from a semilocal warm-up, 4 runs (162 atoms): 324 to 1,138 s each on 16 vCPUs (AMD EPYC, Intel Xeon).", "PBEsol single point without a core hole, in VASP, from a semilocal warm-up (162 atoms): 159 s on 16 vCPUs (AMD EPYC)."]}